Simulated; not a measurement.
{"formula": "OsSe2", "space_group": "Pa-3", "property": "relaxed structure and ground state", "method": {"name": "vdW-DF2", "program": "VASP 6.6.1", "in_general": "The crystal is relaxed with density functional theory in VASP, a plane-wave PAW code, using vdW-DF2, a nonlocal van der Waals functional, with spin. DFT starts from a learned potential's guess (PET-MAD or PET-OMat) where that lies near the starting structure, and from the starting structure too where the guess goes far. A few collinear magnetic orders are tried wherever a moment survives, and the relaxation keeps the starting symmetry unless such an order lowers it. All this is at 0 K, for perfectly ordered crystals, without zero-point energy, spin–orbit coupling or a Hubbard U. VASP gives the energies, forces and stresses, and our own optimiser moves the atoms and the cell, with the stress corrected for the finite cutoff."}, "values": {"volume_Å3_per_atom": 20.14, "density_g_per_cm3": 9.57, "formation_energy_eV_per_atom": -0.082, "band_gap_eV": 0.0, "magnetic_order": "none"}, "structure": {"cell": {"a": 6.229}, "sites": [["Os", "4a", 0, 0, 0], ["Se", "8c", 0.3763, 0.3763, 0.3763]], "relaxed_in": "vdW-DF2", "starting_structure": "a measured one from the Crystallography Open Database", "before_relaxation": {"space_group": "Pa-3", "cell": {"a": 5.946}, "sites": [["Os", "4a", 0, 0, 0], ["Se", "8c", 0.382, 0.382, 0.382]]}}, "measured": ["Measured at an unlisted temperature: a = 5.946 Å (Stassen and Heyding, Canadian Journal of Chemistry, 1968; COD 9012407). The relaxed volume is 15.0% larger. In the measured cell, the relaxed fractional coordinates put every atom within 0.06 Å of its measured place. One Se atom's nearest Se in the measured crystal lies at 2.43 Å, and in the relaxed one those two lie 2.67 Å apart. Either the calculation or the measurement may be at fault, since published coordinates are often much less sure than the cell."], "notes_on_the_results": {"notes": ["Relaxed OsSe₂: space group Pa-3, 12 atoms in the primitive cell, 20.14 Å³ per atom, 9.57 g/cm³", "Neighbours: Os has 6 Se at 2.59 Å [OsSe₆ octahedron, angles 85 to 95°]. Se has 3 Os at 2.59 Å and 1 Se at 2.67 Å.", "Formation energy: −0.082 eV per atom, from hcp Os (space group P6_3/mmc) and trigonal Se (space group P3_121).", "Magnetism: no moments. No lower state came from starting with parallel spins.", "Band gap (vdW-DF2): none, as the valence and conduction bands overlap, by at least 0.17 eV. The density of states at the Fermi level, averaged over about 0.1 eV, is 0.05 per eV per atom."]}, "run_times": {"this_calculation": ["VASP, vdW-DF2 single point, 4 runs (12 atoms): from 36 s (5×5×5 k-mesh, light settings) to 59 s (5×5×5 k-mesh, spin-polarised, light settings) on 16 vCPUs (AMD EPYC), summing to 3.1 min.", "The learned potential PET-OMat, finite-difference Hessian to precondition DFT's relaxation (12 atoms): 14 s on 4 vCPUs (AMD EPYC).", "VASP, vdW-DF2 relaxation (12 atoms, 5×5×5 k-mesh, 4 steps): 2.5 min on 16 vCPUs (AMD EPYC).", "VASP, vdW-DF2 single point with band energies (12 atoms, 250 k-points, bands at 185 k-points): 2.6 min on 16 vCPUs (AMD EPYC).", "Together these used 2.2 vCPU-hours."]}}